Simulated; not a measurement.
{"formula": "PdCu2Ag", "space_group": "Fm-3m", "property": "relaxed structure and formation energy", "method": {"name": "r²SCAN", "program": "dft", "known_error": "On alloys and other crystals with few anions or none in our tests, it missed measured formation enthalpies by 0.05 eV per atom and volumes by 1.5% on average. Its competing phases and elements may have used any of our builds. Put on one zero, their energies agreed within 0.13 meV per atom in nine of ten, but about one magnetic run in fifty ended in another state."}, "notes": ["A learned potential took the relaxation's first steps, and DFT finished it. No distortion of lower symmetry was looked for, except any that an order of spins or orbitals brings, so the crystal may be unstable against one.", "The hull is built from a list of measured and predicted phases of these elements, in the same method. Most of those were relaxed by a learned potential and then loosely by DFT, which in a few left the potential's cell as it was.", "In our tests the cohesive energies of 22 transition metals missed by 0.4 eV per atom on average, and a compound carries its elements' errors in proportion.", "The states at the Fermi level are averaged over about 0.1 eV.", "The formation energy is relative to fcc Pd (ferromagnetic in r²SCAN, unlike the real metal; the moments lower that metal by about 10 meV per Pd atom), fcc Cu and fcc Ag.", "Our list of phases has no other structure of this formula, so none was compared."], "values": {"formation_energy_eV_per_atom": -0.029, "energy_above_hull_meV_per_atom": 64, "cohesive_energy_eV_per_atom": 3.72, "band_gap_eV": 0.0, "states_at_fermi_level_per_eV_per_atom": 0.28, "unenhanced_sommerfeld_coefficient_mJ_per_K2_per_mol_of_atoms": 0.67, "density_g_per_cm3": 10.32, "volume_Å3_per_atom": 13.74, "magnetic_order": "none", "dimensions_of_bonding": 3, "is_polar": false, "nearest_neighbours_Å": {"Cu–Ag": 2.61, "Pd–Cu": 2.61}, "neighbours": {"Pd": "8 Cu at 2.61 Å and 6 Ag at 3.02 Å", "Cu": "4 Ag at 2.61 Å, 4 Pd at 2.61 Å and 6 Cu at 3.02 Å", "Ag": "8 Cu at 2.61 Å and 6 Pd at 3.02 Å"}, "lowest_mixture_of_other_formulas": [{"formula": "PdCu3", "space_group": "P4/mmm", "share_of_atoms": 0.667, "formation_energy_eV_per_atom": -0.102, "structure_is_from": "the Materials Project"}, {"formula": "PdAg3", "space_group": "P4/mmm", "share_of_atoms": 0.333, "formation_energy_eV_per_atom": -0.075, "structure_is_by_analogy": true}], "energy_above_that_mixture_meV_per_atom": 64}, "structure": {"cell": {"a": 6.035}, "sites": [["Pd", "4a", 0, 0, 0], ["Cu", "8c", 0.25, 0.25, 0.25], ["Ag", "4b", 0.5, 0.5, 0.5]], "relaxed_in": "r²SCAN", "before_relaxation": {"source": "a calculated one from the Alexandria database", "space_group": "Fm-3m", "cell": {"a": 6.116}, "sites": [["Pd", "4a", 0, 0, 0], ["Cu", "8c", 0.25, 0.25, 0.25], ["Ag", "4b", 0.5, 0.5, 0.5]]}}, "notes_on_the_results": {"notes": ["The relaxed crystal is itself among the listed phases, one built by analogy with a form of PdCu₂Au.", "No lower state came from starting with parallel spins."]}, "run_times": {"relaxation_and_ground_state": ["The learned potential PET-MAD, first guess at the structure, which DFT may not use (4 atoms): 11 s on 4 vCPUs (AMD EPYC).", "r²SCAN single point, 4 runs (4 atoms): from 4 s (6×6×6 k-mesh, spin-polarised) to 8 s (8×8×8 k-mesh, spin-polarised, light settings) on 4 vCPUs, summing to 22 s.", "r²SCAN relaxation, 2 runs (4 atoms, 5 steps): 7 s (9×9×9 k-mesh) and 23 s (16×16×16 k-mesh) on 4 vCPUs (Intel Xeon).", "r²SCAN single point with band energies (4 atoms, 9×9×9 k-mesh, bands at 132 k-points): 10 s on 4 vCPUs (Intel Xeon).", "Together these used 4.9 vCPU-minutes."]}}